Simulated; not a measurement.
{"material": "Au(111) on HfC(110) (rock salt structure)", "family": "metal films on conducting carbides and nitrides", "design": {"metal": "Au(111)", "substrate": "HfC(110)"}, "interface": "Au(111) on HfC(110) (rock salt structure)", "metal_structure": "fcc", "model": "A clean film on a clean face, at 0 K. It is strained to a common cell with at least six of its atoms to a layer, and never to a smaller one or a multiple of that, even where the two lattices match, so it usually meets the face at many different sites. The work of adhesion is the work to part them, or twice the metal's surface energy if that is less. The contact angle follows from it by the Young–Dupré equation.", "method": "r²SCAN+rVV10 with PAW at 450 eV, in the DFT code. The learned potential PET-MAD searched for the face's reconstruction and the film's placing, and DFT relaxed the lowest that it found, with the ceramic's lower half held and the film's outer layers rigid. There is no dipole correction. The ceramic's surface energy is that of the lowest reconstruction that PET-MAD found in short searches of the face's smallest cell and of larger ones, by r²SCAN+rVV10, with its own PAW datasets and a smooth cutoff centred on 390 eV. It was relaxed on the slab's top, and the underside's share was taken off, so that the value is for a slab with it on both faces. A longer search might lower it. Each material's crystal, the ceramic's surface energy, the metal's and an insulator's band edges were calculated once beforehand, and aren't among this design's timed runs. The crystals and edges are from the DFT code, and a surface energy whose method isn't given above is from the DFT code.", "check_against_measurements": {"summary": "The work of adhesion was compared with published wetting, mostly read at second hand (Samsonov 1980, Xiao 1996, Nicholas 1998, Frage 2002, and others). Nearly all is of liquid drops, whose works were divided by 0.78, the median ratio of the liquids' measured tensions to the calculated surface energies. Only six pairs on these crystals were scored, too few for a verdict. Changes between Ag, Cu, Co and Ni on TiN were 0.89 J/m² off, against 1.68 for predicting none. The one change of substrate was 2.7 J/m² off, against a single doubtful angle for Co on ZrN, so the least change is supported only for a change of metal. On TiN and TiC, Ag, Cu, Co and Sn came out 0.5 to 1.2 J/m² too high. Pairs that reacted in the laboratory or were disputed were left out, though some are allowed here, such as Co on TiC. The angle was not scored, and the height is unchecked. Those six are all on the rock salt structure. Two that were found later, Cu on Mo₂C and Ag on Ti₂SnC, were missed by 0.1 and 0.2 J/m². The second was calculated to wet fully, so its value is just twice silver's surface energy. The other structures are unchecked, as are films of Sb, Bi and compounds.", "properties": {"work of adhesion": {"bar": "missed, with an error in a change of 1.30 J/m² where at most 0.45 was allowed, on 4 independent changes where 8 were needed", "least_change_taken_as_resolved": "1.5 J/m²"}}}, "caution": "Some of these results are doubtful; see the notes after them.", "work_of_adhesion_J_per_m2": null, "work_to_part_J_per_m2": null, "work_to_part_before_sides_relax_J_per_m2": null, "work_to_part_by_PET_MAD_J_per_m2": null, "given_back_as_sides_relax_J_per_m2": null, "contact_angle_degrees": null, "metal_surface_energy_J_per_m2": 1.22, "ceramic_surface_energy_mean_of_both_faces_J_per_m2": 3.9, "first_layer_above_highest_ceramic_atom_angstrom": 2.23, "first_layer_to_nearest_ceramic_atom": {"Au–C": {"least_angstrom": 2.11, "mean_angstrom": 2.91, "film_atoms": 10, "film_atoms_near_the_least": 5, "near_means_within_angstrom": 0.35}, "Au–Hf": {"least_angstrom": 2.87, "mean_angstrom": 3.0, "film_atoms": 10, "film_atoms_near_the_least": 10, "near_means_within_angstrom": 0.35}}, "in_the_top_angstrom_of_a_cell_of_the_bare_face": "1 C and 1 Hf, for the reconstruction under the film", "area_angstrom2": 75.8, "film_principal_strains": [0.0688, -0.0258], "angle_as_laid_between_film_shortest_in_plane_bond_and_face_shortest_repeat_degrees": 8.9, "k_mesh": [5, 2, 1], "structure_relaxed_by_PET_MAD": {"cell_angstrom": [[3.274, 4.63, 0.0], [-9.822, 9.26, 0.0], [0.0, 0.0, 26.84]], "elements": ["C", "C", "C", "C", "C", "Hf", "Hf", "Hf", "Hf", "Hf", "C", "C", "C", "C", "C", "Hf", "Hf", "Hf", "Hf", "Hf", "C", "C", "C", "C", "C", "Hf", "Hf", "Hf", "Hf", "Hf", "C", "C", "C", "C", "C", "Hf", "Hf", "Hf", "Hf", "Hf", "C", "C", "C", "C", "C", "Hf", "Hf", "Hf", "Hf", "Hf", "Au", "Au", "Au", "Au", "Au", "Au", "Au", "Au", "Au", "Au", "Au", "Au", "Au", "Au", "Au", "Au", "Au", "Au", "Au", "Au", "Au", "Au", "Au", "Au", "Au", "Au", "Au", "Au", "Au", "Au", "Au", "Au", "Au", "Au", "Au", "Au", "Au", "Au", "Au", "Au"], "positions_angstrom": [[-6.548, 11.575, 5.5], [-3.274, 6.945, 5.5], [-6.548, 6.945, 5.5], [0.0, 2.315, 5.5], [0.0, 6.945, 5.5], [-6.548, 9.261, 5.58], [-3.274, 4.631, 5.58], [-3.274, 9.261, 5.58], [-0.0, 0.001, 5.58], [-0.0, 4.631, 5.58], [-4.912, 9.261, 7.022], [-1.638, 4.631, 7.022], [-4.912, 4.631, 7.022], [-8.186, 9.261, 7.022], [1.637, 4.631, 7.022], [-4.911, 11.576, 7.056], [-1.637, 6.946, 7.056], [-4.911, 6.946, 7.056], [1.637, 2.316, 7.056], [-1.637, 2.316, 7.056], [-6.548, 11.576, 8.716], [-3.274, 6.945, 8.716], [-6.548, 6.945, 8.716], [0.0, 2.315, 8.716], [0.0, 6.945, 8.716], [-6.548, 9.26, 8.716], [-3.274, 4.63, 8.716], [-3.274, 9.26, 8.716], [0.0, 0.0, 8.716], [0.0, 4.63, 8.716], [-4.917, 9.259, 10.402], [-1.636, 4.631, 10.394], [-4.912, 4.631, 10.393], [-8.189, 9.258, 10.408], [1.636, 4.629, 10.402], [-4.916, 11.574, 10.384], [-1.635, 6.947, 10.372], [-4.914, 6.946, 10.375], [1.636, 2.313, 10.385], [-1.634, 2.315, 10.377], [-6.55, 11.57, 11.904], [-3.269, 6.944, 11.876], [-6.545, 6.935, 11.891], [-0.003, 2.32, 11.898], [0.0, 6.954, 11.882], [-6.551, 9.257, 11.95], [-3.272, 4.632, 11.924], [-3.272, 9.258, 11.931], [-0.004, 0.0, 11.95], [-0.003, 4.636, 11.935], [0.033, 6.992, 14.007], [-1.626, 4.683, 14.32], [-4.889, 4.642, 14.303], [-3.26, 6.951, 13.991], [-4.888, 9.205, 14.329], [-8.213, 9.231, 14.349], [-3.3, 11.564, 14.011], [-6.567, 11.545, 14.031], [0.005, 2.328, 14.026], [1.605, 4.658, 14.326], [1.371, 6.513, 16.553], [-0.169, 4.134, 16.642], [-3.254, 4.512, 16.656], [-1.58, 6.828, 16.495], [-4.437, 7.246, 16.543], [-7.269, 7.814, 16.601], [-3.021, 9.692, 16.648], [-5.926, 10.302, 16.627], [-8.795, 10.793, 16.604], [-6.93, 12.978, 16.599], [-0.538, 0.776, 18.973], [1.099, 3.092, 18.973], [-1.848, 3.555, 18.973], [-0.211, 5.87, 18.973], [-3.157, 6.333, 18.973], [-6.104, 6.796, 18.973], [-1.52, 8.648, 18.973], [-4.467, 9.111, 18.973], [-7.414, 9.574, 18.973], [-5.777, 11.889, 18.973], [-0.102, 7.568, 21.34], [-1.739, 5.252, 21.34], [-4.685, 5.715, 21.34], [-3.048, 8.03, 21.34], [-5.995, 8.494, 21.34], [-8.942, 8.957, 21.34], [-4.358, 10.809, 21.34], [-7.304, 11.272, 21.34], [-0.429, 2.474, 21.34], [1.208, 4.789, 21.34]]}, "structure_relaxed_by_DFT": {"cell_angstrom": [[3.274, 4.63, 0.0], [-9.822, 9.26, 0.0], [0.0, 0.0, 26.84]], "elements": ["C", "C", "C", "C", "C", "Hf", "Hf", "Hf", "Hf", "Hf", "C", "C", "C", "C", "C", "Hf", "Hf", "Hf", "Hf", "Hf", "C", "C", "C", "C", "C", "Hf", "Hf", "Hf", "Hf", "Hf", "C", "C", "C", "C", "C", "Hf", "Hf", "Hf", "Hf", "Hf", "C", "C", "C", "C", "C", "Hf", "Hf", "Hf", "Hf", "Hf", "Au", "Au", "Au", "Au", "Au", "Au", "Au", "Au", "Au", "Au", "Au", "Au", "Au", "Au", "Au", "Au", "Au", "Au", "Au", "Au", "Au", "Au", "Au", "Au", "Au", "Au", "Au", "Au", "Au", "Au", "Au", "Au", "Au", "Au", "Au", "Au", "Au", "Au", "Au", "Au"], "positions_angstrom": [[-6.548, 11.575, 5.5], [-3.274, 6.945, 5.5], [-6.548, 6.945, 5.5], [0.0, 2.315, 5.5], [0.0, 6.945, 5.5], [-6.548, 9.261, 5.58], [-3.274, 4.631, 5.58], [-3.274, 9.261, 5.58], [-0.0, 0.001, 5.58], [-0.0, 4.631, 5.58], [-4.912, 9.261, 7.022], [-1.638, 4.631, 7.022], [-4.912, 4.631, 7.022], [-8.186, 9.261, 7.022], [1.637, 4.631, 7.022], [-4.911, 11.576, 7.056], [-1.637, 6.946, 7.056], [-4.911, 6.946, 7.056], [1.637, 2.316, 7.056], [-1.637, 2.316, 7.056], [-6.548, 11.576, 8.716], [-3.274, 6.945, 8.716], [-6.548, 6.945, 8.716], [0.0, 2.315, 8.716], [0.0, 6.945, 8.716], [-6.548, 9.26, 8.716], [-3.274, 4.63, 8.716], [-3.274, 9.26, 8.716], [0.0, 0.0, 8.716], [0.0, 4.63, 8.716], [-4.911, 9.259, 10.393], [-1.632, 4.629, 10.384], [-4.908, 4.629, 10.382], [-8.183, 9.258, 10.399], [1.642, 4.628, 10.393], [-4.91, 11.575, 10.342], [-1.633, 6.945, 10.329], [-4.909, 6.946, 10.335], [1.64, 2.312, 10.341], [-1.633, 2.312, 10.334], [-6.547, 11.571, 11.894], [-3.269, 6.94, 11.865], [-6.543, 6.933, 11.881], [-0.0, 2.319, 11.885], [0.004, 6.948, 11.871], [-6.544, 9.258, 11.928], [-3.268, 4.629, 11.902], [-3.265, 9.259, 11.91], [-0.0, -0.004, 11.929], [0.001, 4.629, 11.912], [0.011, 6.957, 13.986], [-1.636, 4.642, 14.303], [-4.863, 4.632, 14.291], [-3.221, 6.94, 13.974], [-4.868, 9.18, 14.314], [-8.19, 9.232, 14.334], [-3.282, 11.537, 13.997], [-6.545, 11.548, 14.018], [0.011, 2.318, 14.004], [1.606, 4.655, 14.319], [1.355, 6.57, 16.494], [-0.153, 4.174, 16.594], [-3.255, 4.572, 16.608], [-1.595, 6.883, 16.44], [-4.487, 7.242, 16.491], [-7.321, 7.778, 16.56], [-3.062, 9.695, 16.572], [-5.99, 10.27, 16.564], [-8.844, 10.799, 16.55], [-6.933, 12.962, 16.559], [-0.546, 0.788, 18.858], [1.091, 3.103, 18.858], [-1.856, 3.566, 18.858], [-0.218, 5.881, 18.858], [-3.165, 6.344, 18.858], [-6.112, 6.807, 18.858], [-1.528, 8.659, 18.858], [-4.475, 9.122, 18.858], [-7.421, 9.585, 18.858], [-5.784, 11.9, 18.858], [-0.109, 7.579, 21.225], [-1.746, 5.264, 21.225], [-4.693, 5.726, 21.225], [-3.056, 8.042, 21.225], [-6.003, 8.505, 21.225], [-8.949, 8.968, 21.225], [-4.366, 10.82, 21.225], [-7.312, 11.283, 21.225], [-0.437, 2.485, 21.225], [1.2, 4.8, 21.225]]}, "notes_on_the_results": {"warnings": ["The first layer's atoms have moved sideways against one another by 0.8 Å in rms, so that layer has turned or rearranged under the rest of the film, and the results are for that structure.", "The film wasn't laid on the reconstruction whose surface energy is given, but on a costlier one. On the lower one its height, its structure and any barrier could differ a good deal."], "why_null": "Values of work_of_adhesion_J_per_m2, work_to_part_J_per_m2, work_to_part_before_sides_relax_J_per_m2, work_to_part_by_PET_MAD_J_per_m2, given_back_as_sides_relax_J_per_m2 and contact_angle_degrees that aren't known to be sound are left out."}, "run_times": ["search of a film's placings with PET-MAD (90 atoms): 89 s on 16 vCPUs (AMD EPYC).", "r²SCAN+rVV10 relaxation of a slab, 5 runs (40 to 90 atoms): 33 to 845 s each on 16 vCPUs (AMD EPYC)."]}